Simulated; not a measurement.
{"subject": "Diffusion of one Ir adatom on Mo(110) under 1.5% of biaxial tension", "series": ["Adatoms on Mo(110) under 1.5% of biaxial tension, in which the adatom changes", "Ir adatoms on Mo(110), under strain, in which the biaxial strain changes"], "substrate": "The cell has Mo₆₄ and one adatom, in 11.05 × 11.05 Å at 109°, and is 22.2 Å high. It was cut from the bcc crystal (a = 3.143 Å in r²SCAN+rVV10), with close-packed rows along x, and its lowest 32 atoms are held. The clean slab was relaxed in each semilocal method, also from one random shake, which found nothing lower by over 0.02 eV. No other reconstruction was tried, whatever the real face does.", "method": {"r²SCAN+rVV10": "Plane-wave PAW in the DFT code, with a cutoff of 570 eV (the middle of a smooth one), 3 × 3 k-points centred on Γ, Gaussian smearing of 0.15 eV extrapolated to zero, and a dipole correction. Sites and saddles were run without spin, unless a test of each found a lower magnetic state. Each site and saddle is converged to 0.03 eV/Å on DFT's own forces, and each saddle's DFT curvature along its path is negative or nearly zero, unless a doubt says otherwise. Forces had an SCF tolerance of 1e-6 eV an atom, which is looser than the default. Each energy had the default, and the program's search for lower electronic states.", "PBEsol": "Converged in the same way at its own lattice constant (-0.4%), with a cutoff of 420 eV. Its points began at r²SCAN+rVV10's, and it had no search of its own for other sites or paths.", "RPBE": "Converged in the same way at its own lattice constant (+1.0%), with a cutoff of 420 eV. Its points began at r²SCAN+rVV10's, and it had no search of its own for other sites or paths.", "search": "The learned potential PET-MAD-S v1.6.0 and then PET-OMat-S v1.0.0, corrected to this case's 10 r²SCAN+rVV10 points, proposed the structures. From 6 unlike places it found 1 site and traced 2 paths between sites, and 1 exchange with one surface atom, of which DFT followed the lowest if it came within about 0.6 eV of the hops. Every energy here is DFT's, but which sites a saddle joins, and the stability of each point in other directions, rest on that corrected potential. An exchange that DFT didn't follow can still end far below the adatom's lowest site.", "left_out": "The energies have no zero-point or thermal part, and no spin–orbit coupling. The cell is neutral, and the surface has no defects but those named."}, "known_errors": ["No measurement on a strained, capped, alloyed or partly covered metal was compared. Against 87 measured barriers on flat faces, mostly of metals, r²SCAN+rVV10's median error is 26% (0.08 eV), more often too high than too low, which misses our mark of 20%. Between cases that share an adatom or a substrate and differ by over 0.1 eV, it has the right order in 169 of 186 pairs, with a mean error of 47% of the mean difference. The measurements have errors too, and those of different laboratories sometimes differ severalfold. On the 67 that all three have, the median errors are 25% in r²SCAN+rVV10, 26% in PBEsol and 19% in RPBE.", "Against 26 measured adsorption energies of metal atoms, nearly all on metals, r²SCAN+rVV10's median error is 26% (0.53 eV; always guessing the measured median gives 15%), and it binds too strongly in 21. That misses our mark of 10%.", "A harder search from other starts, begun on another potential, was made for 24 random cases of this sort. It changed none of 31 barriers by over 0.03 eV, and 2 more had a value in only one of the searches. Rearranged structures are only met by chance, and it met one over 0.1 eV below the usual search's lowest in 1 of those cases. In one its lowest site was 1.6 eV (20%) higher.", "In 15 random cases on flat metals, two more layers with a finer k-mesh and more vacuum changed barriers by a mean of 0.01 eV (2% of their mean size) and at most 0.03 eV, and adsorption energies by a mean of 0.04 eV (1% or less of their mean size) and at most 0.14 eV. In 1 case the larger cell gave no barrier. In one more the two cells' lowest sites were unlike structures, 2.8 eV apart.", "In 11 random cases on flat metals, a wider cell changed barriers by a mean of 0.01 eV (3% of their mean size) and at most 0.07 eV, and adsorption energies by a mean of 0.04 eV (1% of their mean size) and at most 0.11 eV. In one more the two cells' lowest sites were unlike structures, 1.1 eV apart."], "meanings": "An adsorption energy is from the clean slab and the free atom, and is negative where the atom binds. A barrier for hopping is the highest saddle on the lowest route that was found from the adatom's lowest site to a copy of it, less that site's energy. A structure counts as rearranged, and not as a site, if an atom of the slab has left its place, or if the adatom lies over 2 Å below where it would touch the slab from above (by covalent radii).", "energies_eV": {"barrier for hopping, in the easiest direction": {"r²SCAN+rVV10": 0.776, "PBEsol": 0.794, "RPBE": 0.708}, "adsorption energy": {"r²SCAN+rVV10": -7.474, "PBEsol": -8.195, "RPBE": -6.731}}, "agreement_between_methods": ["The barrier for hopping spans 0.086 eV among these 3 methods, or 11% of their mean size.", "The adsorption energy spans 1.464 eV among these 3 methods, or 20% of their mean size.", "They agree on the sign of each energy that more than one of them gives."], "rates_per_second": {"about": "At 25, 100, 250 and 400 °C, for crossing one copy of that saddle from the site that its barrier counts from, by transition-state theory with no tunnelling or recrossing. Every method takes r²SCAN+rVV10's prefactors, which treat the adatom alone, on a held slab, as a quantum harmonic oscillator. The prefactors haven't been checked against measurements, and an error of 0.1 eV in a barrier changes a rate 49-fold at 25 °C and 5.6-fold at 400 °C.", "hopping, in the easiest direction": {"prefactor": "1.1e12, 1.1e12, 1.1e12, 1.1e12 (from vibrations of 1.2, 2.8 and 4.8 THz at the site, and 3.0 and 5.0 THz across the saddle)", "r²SCAN+rVV10": "8.5e-2, 3.7e1, 3.7e4, 1.7e6", "PBEsol": "4.2e-2, 2.1e1, 2.5e4, 1.3e6", "RPBE": "1.2e0, 3.1e2, 1.7e5, 5.6e6", "fastest_over_slowest": "28, 15, 6.7, 4.4"}}, "routes_in_r²SCAN+rVV10": {"barrier for hopping, in the easiest direction": "Routes of this height span the whole plane. On the corrected potential one of them has 1 move, of 2.8 Å, and advances by (-0.9, 2.6) Å."}, "sites_and_saddles_in_r²SCAN+rVV10": {"lowest site": {"place": "a long bridge (the lattice's own site)", "nearest_neighbours_A": "2 Mo at 2.43, 2 Mo at 2.80", "height_over_the_clean_slab's_outermost_atom_A": 1.76, "most_displaced_atom_of_the_slab": "Mo, by 0.12 Å", "adatom's_Bader_charge_e": -0.88, "adatom's_Hirshfeld_moment_muB": 0.0, "change_in_the_work_function_eV": -0.14, "atoms_around_the_adatom_A": "Ir 0.00 0.00 0.00; Mo 0.99 1.39 -1.72; Mo -0.99 -1.40 -1.72; Mo -1.82 1.29 -1.70; Mo 1.82 -1.29 -1.70; Mo 0.00 0.00 -3.86"}, "saddle of the hop": {"energy_over_the_lowest_site_eV": 0.776, "place": "a short bridge", "nearest_neighbours_A": "2 Mo at 2.37", "height_over_the_clean_slab's_outermost_atom_A": 1.81, "most_displaced_atom_of_the_slab": "Mo, by 0.16 Å", "adatom's_Bader_charge_e": -0.85, "adatom's_Hirshfeld_moment_muB": 0.0, "change_in_the_work_function_eV": -0.09, "adatom's_rough_share_of_the_motion_along_the_path": 0.95, "atoms_around_the_adatom_A": "Ir 0.00 0.00 0.00; Mo -1.54 0.00 -1.80; Mo 1.54 0.00 -1.80; Mo 0.44 2.57 -1.75; Mo -0.44 -2.58 -1.75; Mo 2.32 -2.60 -1.78; Mo -2.32 2.60 -1.78; Mo -0.45 1.30 -3.90; Mo 0.45 -1.30 -3.90"}}, "clean_surface": {"work_function_eV": {"r²SCAN+rVV10": 4.68, "PBEsol": 4.66, "RPBE": 4.38}, "top_layer's_d_band_centre_from_the_Fermi_level_eV": {"r²SCAN+rVV10": {"Mo": -0.2}}}, "free_atom": {"moment_muB": {"r²SCAN+rVV10": 3.0, "PBEsol": 3.0, "RPBE": 3.0}}, "run_times": ["r²SCAN+rVV10 relaxation of a bulk metal in the DFT code (1 atoms): 9 s on 8 vCPUs (AMD EPYC).", "r²SCAN+rVV10 relaxation of a clean slab (64 atoms): 435 s on 16 vCPUs (AMD EPYC).", "search for sites and paths on the learned potential PET-MAD-S v1.6.0 (65 atoms): 128 s on 8 vCPUs (AMD EPYC).", "r²SCAN+rVV10 single points that steer the search in the DFT code, 3 runs (65 atoms): 107 to 1,102 s each on 16 vCPUs (AMD EPYC 9755, Intel Xeon).", "search for sites and paths on the learned potential PET-OMat-S v1.0.0, corrected to the DFT points so far, 2 runs (65 atoms): 155 to 180 s each on 8 vCPUs (AMD EPYC, Intel Xeon).", "r²SCAN+rVV10 points that settle a minimum, and its search for lower states, in the DFT code (65 atoms): 1,104 s on 16 vCPUs (Intel Xeon 6975P-C).", "r²SCAN+rVV10 points that settle a saddle, and its search for lower states, in the DFT code (65 atoms): 1,095 s on 16 vCPUs (AMD EPYC).", "r²SCAN+rVV10 single point of a clean slab, with the search for lower states, in the DFT code (64 atoms): 1,434 s on 16 vCPUs (AMD EPYC).", "r²SCAN+rVV10 states of a free atom in the DFT code (1 atoms): 242 s on 8 vCPUs (AMD EPYC).", "r²SCAN+rVV10 single points for the adatom's vibrations in the DFT code, 2 runs (65 atoms): 500 to 903 s each on 16 vCPUs (Intel Xeon, Intel Xeon 6975P-C).", "PBEsol relaxation of a bulk metal in the DFT code (1 atoms): 7 s on 8 vCPUs (AMD EPYC).", "PBEsol relaxation of a clean slab, 2 runs (64 atoms): 27 to 379 s each on 16 vCPUs (AMD EPYC).", "PBEsol single point of a clean slab, with the search for lower states, in the DFT code (64 atoms): 327 s on 16 vCPUs (AMD EPYC).", "PBEsol states of a free atom in the DFT code (1 atoms): 30 s on 8 vCPUs (AMD EPYC).", "PBEsol points that settle a minimum, and its search for lower states, in the DFT code (65 atoms): 214 s on 16 vCPUs (AMD EPYC 9R45).", "PBEsol points that settle a saddle, and its search for lower states, in the DFT code (65 atoms): 235 s on 16 vCPUs (AMD EPYC).", "RPBE relaxation of a bulk metal in the DFT code (1 atoms): 7 s on 8 vCPUs (AMD EPYC).", "RPBE relaxation of a clean slab, 2 runs (64 atoms): 21 to 336 s each on 16 vCPUs (AMD EPYC).", "RPBE single point of a clean slab, with the search for lower states, in the DFT code (64 atoms): 323 s on 16 vCPUs (AMD EPYC).", "RPBE states of a free atom in the DFT code (1 atoms): 49 s on 8 vCPUs (AMD EPYC).", "RPBE points that settle a minimum, and its search for lower states, in the DFT code (65 atoms): 575 s on 16 vCPUs (Intel Xeon).", "RPBE points that settle a saddle, and its search for lower states, in the DFT code (65 atoms): 354 s on 16 vCPUs (Intel Xeon)."]}